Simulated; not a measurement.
{"formula": "Zr2TiO6", "space_group": "P4_2/mnm", "property": "effective masses", "method": {"name": "r²SCAN without spin–orbit coupling or phonons, as the bare bands' conductivity masses, averaged over each edge's carriers at 300 K", "program": "The DFT code and BoltzTraP2 26.3.1", "known_error": "We have no test on bands as narrow as its electrons', whose masses depend strongly on the functional, and whose real carriers often hop as small polarons, while in our tests the holes' masses of nine semiconductors were 13% off HSE06's."}, "notes": ["A carrier's mass is the harmonic mean over directions.", "The distance to the next band is the least at one k-point, among the states within 0.1 eV of the edge.", "Coordinates of k are in the reciprocal axes of the conventional cell.", "The remaining notes are on the crystal's structure and ground state.", "The gap in r²SCAN is typically 20 to 30% too narrow, by our tests."], "values": {"electron_mass_mₑ": 3.0, "electron_masses_by_direction_mₑ": {"in the ab plane": 4.4, "along c": 1.9}, "electron_density_of_states_mass_mₑ": 8.9, "effective_density_of_conduction_states_at_300_K_per_cm3": 6.7e+20, "conduction_bottom_at": "near k = (0.25, 0, 0)", "distance_to_the_next_conduction_band_eV": 0.0, "hole_mass_mₑ": 2.0, "hole_masses_by_direction_mₑ": {"in the ab plane": 1.9, "along c": 2.2}, "hole_density_of_states_mass_mₑ": 2.0, "effective_density_of_valence_states_at_300_K_per_cm3": 7.3e+19, "valence_top_at": "Γ", "distance_to_the_next_valence_band_eV": 0.26}, "structure": {"cell": {"a": 4.776, "c": 9.473}, "sites": [["Zr", "4e", 0, 0, 0.3327], ["Ti", "2a", 0, 0, 0], ["O", "4f", 0.2951, 0.2951, 0], ["O", "8j", 0.3099, 0.3099, 0.3425]], "relaxed_in": "r²SCAN", "starting_structure": "a calculated one from the Alexandria database"}, "ground_state": {"method": "r²SCAN", "program": "dft", "energy_above_hull_meV_per_atom": 66, "magnetic_order": "none"}, "run_times": {"this_property": ["r²SCAN single point with band energies, 2 runs (18 atoms, 75 k-points): 7 s (bands at 1 k-point) and 11 s (bands at 32 k-points) on 4 vCPUs (AMD EPYC).", "r²SCAN single point with band energies, 5 runs (18 atoms, 75 k-points): from 10 s (bands at 119 k-points) to 16 s (bands at 320 k-points) on 16 vCPUs (AMD EPYC), summing to 67 s.", "BoltzTraP2, band interpolation and Boltzmann transport (18 atoms, 8 bands, 544 irreducible k-points): 21 s on 4 vCPUs (AMD EPYC).", "Together these used 20 vCPU-minutes."]}}